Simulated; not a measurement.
{"formula": "Pd2Pt6Cu", "space_group": "P-6m2", "property": "electric field gradients and quadrupole couplings", "method": {"name": "r²SCAN", "program": "our DFT code", "known_error": "These runs use's own PAW data, which differ from the ground state's."}, "notes": ["The gradients are for atoms at rest. Vzz is the tensor's principal value of largest size. A coupling is the size of eQVzz/h, for the isotope's tabulated quadrupole moment Q (Stone, IAEA, INDC(NDS)-0833, 2021). A site's number counts its element's sites in the structure's order.", "Spin–orbit coupling is left out, which can move the gradients at and beside Pt. In our tests it moved some heavy elements' by next to nothing, and Bi's in Bi₂Se₃ by over half."], "caution": "Some of these results are doubtful; see the notes after them.", "values": {"sites": {"Pd": {"Vzz_1e21_V_per_m2": -2.58, "asymmetry": 0.0, "isotope": "105Pd", "quadrupole_coupling_size_MHz": 41.1, "highest_NQR_line_MHz": 12.3}, "Pt1": {"Vzz_1e21_V_per_m2": -6.32, "asymmetry": 0.0, "Vzz_axis": "along c"}, "Pt2": {"Vzz_1e21_V_per_m2": -6.61, "asymmetry": 0.0, "Vzz_axis": "along c"}, "Pt3": {"Vzz_1e21_V_per_m2": 1.37, "asymmetry": 0.0, "Vzz_axis": "along c (towards a neighbouring Pt)"}, "Cu": {"Vzz_1e21_V_per_m2": -1.37, "asymmetry": 0.0, "isotope": "63Cu", "quadrupole_coupling_size_MHz": 7.27, "highest_NQR_line_MHz": 3.63}}}, "structure": {"cell": {"a": 2.718, "c": 21.14}, "sites": [["Pd", "2g", 0, 0, 0.3272], ["Pt", "2g", 0, 0, 0.1007], ["Pt", "2h", "1/3", "2/3", 0.2156], ["Pt", "2h", "1/3", "2/3", 0.4381], ["Cu", "1c", "1/3", "2/3", 0]], "relaxed_in": "r²SCAN", "starting_structure": "a calculated one from the Alexandria database"}, "ground_state": {"method": "r²SCAN", "program": "our DFT code", "energy_above_hull_meV_per_atom": 68, "magnetic_order": "none"}, "notes_on_the_results": {"notes": ["At Pt1, a coarser mesh of k-points changes the gradient by 8%.", "At Pt2, a coarser mesh of k-points changes the gradient by 5%.", "At Pt3, a coarser mesh of k-points changes the gradient by 20%.", "By Löwdin's projections in our DFT code, Pt1's d orbitals hold 9.01 electrons, and dxy + dx²−y² − (dxz + dyz)/2 − dz² is −0.26, with z along the axis of Vzz; Pt2's d orbitals hold 8.95 electrons, and dxy + dx²−y² − (dxz + dyz)/2 − dz² is −0.23, with z along the axis of Vzz; Pt3's d orbitals hold 8.91 electrons, and dxy + dx²−y² − (dxz + dyz)/2 − dz² is −0.11, with z along the axis of Vzz. These counts move charge from anions to cations, so they compare only between sites with like neighbours, and to about 0.03 electron. A positive imbalance makes Vzz more positive, but uneven p orbitals, which aren't counted, often outweigh it.", "The gradient at Pd, Pt1, Pt2 and Pt3 is what is left of large parts that cancel. In our repeats of gradients over 0.3 × 10²¹ V/m² that passed our other checks, our DFT code's and VASP's sizes differed by over a quarter at 3 of 36 sites of Pd.", "At Pd and Cu, a coarser mesh of k-points may change the gradient by up to a quarter, or by 0.04 × 10²¹ V/m² where it is small.", "We haven't compared a gradient at Pt1, Pt2 and Pt3 with measurement, so the known error doesn't cover it.", "The remaining notes are on the crystal's structure and ground state.", "Another structure of this formula, one from Alexandria in space group P4_2/mnm, lies 49 meV per atom below the crystal."]}, "run_times": {"this_property": ["Our DFT code, r²SCAN single point with electric field gradients (9 atoms, 3,600 k-points): 2.6 min on 4 vCPUs (Intel Xeon).", "Our DFT code, r²SCAN single point with electric field gradients on a coarser k-mesh as a check (9 atoms, 1,587 k-points): 54 s on 4 vCPUs (Intel Xeon).", "Our DFT code, r²SCAN single point (9 atoms, 972 k-points): 81 s on 4 vCPUs (Intel Xeon).", "Together these used 19 vCPU-minutes."]}}